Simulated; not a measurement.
{"material": "amorphous SiO₂/largely crystalline HfO₂ with an oxide layer of 75% Pr and 25% P", "family": "dipole layers between amorphous silica and largely crystalline hafnia", "design": {"dopant": "Pr", "codopant": "P", "share": 25}, "added_cations_1e14_per_cm2": {"P": 1.81, "Pr": 5.44}, "method": "Learned potentials made this structure. NEP89 quenched the two films, and PET-MAD relaxed them, and then, with every mass set to 25 u, melted the middle of the stack at 5000 K, held it at 3200 K for 4.5 ps, cooled it to 1400 K in 9 ps and then to 100 K, and relaxed it. r²SCAN in our DFT code at 500 eV (PAW, Γ point, dipole correction) then relaxed it for up to 12 steps, towards 0.12 eV/Å. Atoms tagged 0 stayed where the potentials put them, and those tagged 2 moved as one body. The undoped stacks' and crystalline oxides' values were calculated beforehand in our DFT code, with the same PAW files. A threshold shift is the vacuum step of a blank, which is the same stack with a layer of HfO₂, less this stack's. The learned potential is poor for open 4f shells, so it melted La in place of Pr, and only the DFT relaxation tells the two apart. There Pr is trivalent, with its 4f electrons held in the core, so their levels are left out of the gap. In trials with P alone, no chain of bonds joined the silica to the hafnia in 3 of 16 cells. The shift of such a cell is that of two separate faces with the oxide between them, and not of a bonded gate stack.", "check_against_measurements": "This method missed its check: for six elements, differences between mean shifts were 0.32 V off, where 0.25 was allowed and predicting no change gives 0.44. That supports a large change's direction, and not its size. The other quantities are unchecked. No measured shift was compared for P. No measured shift was compared for Pr.", "limits": "There is no silicon channel, gate metal or fixed charge, and the layer was put at the interface by hand. The potentials have no explicit long-range electrostatics. PET-MAD's energies favour large dipoles more than r²SCAN's do, so it probably exaggerates differences between layers. The slab's free faces can set its gap. The melt's height is fixed by an assumed volume for each oxide, which the added thickness mostly repeats.", "note": "This is one small glass. Its step scatters from glass to glass by 0.6 to 1.2 V, depending on the layer, so only the mean of many is a prediction. A state's shares are as our DFT code divides it among the atoms, and another division would give other shares.", "caution": "Some of these results are doubtful; see the notes after them.", "zero_of_the_shifts": "The blank only adds HfO₂ to HfO₂, which should shift nothing, yet its vacuum step lies 0.26 ± 0.05 V from that of the stack with no layer, for an unknown cause. So the zero of these shifts is unsure by about that much, and those from the blank were mostly more negative than the measured ones.", "threshold_shift_of_all_cells_V": {"mean": -0.484, "standard_error": 0.085, "cells": 127, "mean_from_the_stack_with_no_layer": -0.223}, "r2SCAN": {"vacuum_step_hafnia_less_silica_eV": 0.524, "slab_gap_eV": 3.687, "highest_filled_state_shares": {"Si": 0.0, "O": 0.95, "Hf": 0.05, "Pr": 0.0, "P": 0.0}, "lowest_empty_state_shares": {"Si": 0.23, "O": 0.69, "Hf": 0.01, "Pr": 0.07, "P": 0.0}, "threshold_shift_V": -2.616, "largest_force_left_eV_per_angstrom": 0.088, "dopants": {"P": {"effective_coordination_number": 3.94, "oxygen_bond_angstrom": 1.54, "share_of_its_oxygens_on_Si": 0.12, "share_of_its_oxygens_on_Hf": 0.0}, "Pr": {"effective_coordination_number": 5.92, "oxygen_bond_angstrom": 2.429, "share_of_its_oxygens_on_Si": 0.39, "share_of_its_oxygens_on_Hf": 0.58}}, "Si_O_Si_bridges": 42, "oxygens_on_one_Si": 12, "O_O_bonds": 0}, "structure_from_the_learned_potentials": {"cell_angstrom": [10.5, 10.5, 30.0], "elements": "Si O Si Si Si O O O O Si O O Si O O O O O Si O O Si O O Si Si O Si O Si O O O O Si O O Si O Si O O O Si Si O Si Si Si O Si O O O Si O O O O O O O O Si O O O O O Si O O O Hf Hf Hf Hf Hf Hf O Hf O Hf O O O O O Hf Hf O O O O Hf O O O Hf O O O O O Hf O O O O Hf Hf Hf Hf O O O O O O O O Hf O Hf O O O Hf O O O O Hf O O O O Hf O Hf O O Hf O O O O O Pr O O O Pr O O O Pr Pr O Pr O O P P Pr O", "tags": "1111011000111011111000110010011000100100011110010011110001100100001101111212212111112121222112222111121212112122121122111121122111221122222212221111111111111111111111", "positions_angstrom": [[9.021, 8.913, 12.249], [7.013, 9.023, 9.857], [6.442, 4.91, 14.147], [2.124, 6.996, 9.537], [8.864, 7.868, 6.498], [0.638, 7.145, 16.002], [1.217, 5.678, 9.872], [5.533, 2.681, 6.835], [7.373, 4.471, 6.195], [2.384, 2.802, 9.051], [2.586, 9.612, 12.759], [9.404, 4.292, 10.396], [4.739, 6.116, 11.999], [10.433, 10.126, 8.726], [3.797, 9.81, 10.392], [8.485, 1.005, 9.873], [9.186, 8.1, 10.757], [3.45, 1.832, 9.915], [8.048, 7.75, 9.614], [9.747, 3.645, 5.546], [7.304, 3.575, 8.639], [9.928, 2.061, 5.927], [3.512, 5.448, 12.912], [10.466, 9.464, 12.812], [4.35, 5.27, 8.955], [6.373, 3.944, 7.346], [2.105, 7.861, 10.89], [0.784, 9.171, 7.714], [3.167, 4.187, 8.836], [3.684, 4.825, 14.461], [0.901, 4.248, 12.174], [6.188, 0.344, 5.817], [8.029, 0.079, 7.662], [1.421, 7.861, 8.4], [0.503, 4.433, 10.651], [2.064, 2.247, 7.588], [4.922, 0.519, 8.169], [4.832, 0.782, 15.115], [10.311, 8.581, 6.577], [8.949, 4.845, 6.328], [3.718, 6.763, 9.035], [2.479, 3.733, 14.572], [7.655, 4.017, 13.774], [8.425, 4.725, 9.18], [4.548, 0.571, 9.734], [1.906, 10.106, 7.031], [2.13, 1.106, 6.454], [7.351, 0.005, 10.541], [5.07, 1.144, 6.669], [5.334, 5.141, 7.687], [3.247, 8.786, 11.544], [4.451, 7.726, 11.904], [5.92, 0.816, 10.571], [7.707, 6.115, 9.703], [7.746, 10.481, 6.056], [3.649, 1.097, 5.871], [9.071, 6.394, 5.823], [4.846, 5.222, 10.587], [3.735, 1.419, 14.105], [9.815, 1.931, 7.556], [0.899, 1.515, 5.456], [4.832, 9.686, 15.357], [9.45, 4.824, 7.885], [9.256, 0.728, 8.494], [8.181, 7.773, 7.983], [7.981, 8.925, 5.616], [3.648, 5.737, 15.768], [8.021, 10.197, 11.954], [8.751, 1.072, 5.339], [1.216, 10.344, 13.389], [6.065, 5.985, 12.908], [1.143, 3.024, 10.009], [3.53, 5.99, 18.595], [7.078, 9.15, 24.232], [5.215, 5.817, 17.309], [8.828, 6.566, 23.133], [5.325, 1.314, 23.13], [3.675, 5.128, 20.504], [5.326, 6.563, 23.134], [3.941, 8.795, 19.496], [7.098, 6.955, 20.27], [0.017, 8.814, 19.111], [0.092, 10.342, 20.433], [8.019, 2.224, 16.351], [1.825, 10.445, 24.601], [7.283, 8.852, 19.948], [0.081, 5.157, 22.654], [0.727, 6.312, 18.805], [0.077, 9.152, 24.233], [1.826, 6.564, 23.137], [0.073, 10.406, 22.649], [1.943, 6.479, 20.989], [8.843, 0.797, 20.911], [3.574, 10.401, 22.646], [0.077, 3.9, 24.235], [7.078, 2.427, 22.843], [1.824, 2.75, 24.658], [1.696, 1.195, 20.994], [6.984, 0.321, 20.2], [10.319, 3.753, 19.144], [1.806, 9.204, 20.82], [8.828, 8.001, 24.66], [8.908, 6.28, 20.892], [5.326, 10.442, 24.603], [5.052, 2.225, 18.446], [0.078, 7.683, 22.842], [0.302, 0.922, 18.727], [1.184, 1.401, 12.888], [8.824, 10.443, 24.607], [1.958, 7.904, 19.3], [8.828, 1.315, 23.132], [3.577, 9.15, 24.231], [0.252, 5.273, 20.44], [1.826, 8.004, 24.661], [5.699, 0.137, 18.45], [5.376, 7.842, 17.123], [7.078, 10.4, 22.647], [3.576, 7.676, 22.845], [5.291, 6.416, 21.002], [5.609, 3.813, 17.335], [1.914, 3.994, 20.495], [4.338, 9.46, 17.522], [0.076, 2.434, 22.84], [3.473, 10.408, 20.58], [2.413, 2.971, 17.486], [7.078, 7.677, 22.843], [8.824, 5.192, 24.604], [2.175, 1.947, 15.684], [4.488, 3.509, 19.866], [6.967, 2.159, 19.195], [5.327, 2.75, 24.657], [3.573, 5.149, 22.651], [1.564, 2.392, 19.253], [5.256, 0.867, 21.038], [7.074, 5.151, 22.649], [3.576, 2.427, 22.843], [5.324, 5.192, 24.607], [3.575, 3.899, 24.234], [8.828, 2.751, 24.66], [1.824, 1.316, 23.129], [3.274, 1.123, 19.014], [5.327, 8.002, 24.657], [7.077, 3.898, 24.232], [1.826, 5.193, 24.613], [4.179, 1.265, 16.557], [8.216, 8.058, 13.296], [9.588, 5.24, 16.566], [2.312, 8.935, 17.529], [1.524, 5.118, 17.04], [6.455, 5.84, 15.492], [8.781, 7.613, 16.109], [8.061, 10.231, 15.918], [6.787, 8.237, 14.988], [6.361, 1.222, 14.765], [1.356, 0.024, 15.034], [0.432, 2.702, 15.822], [10.46, 9.421, 16.867], [8.145, 3.787, 17.995], [8.798, 1.356, 14.138], [9.81, 3.53, 13.976], [9.754, 5.989, 14.244], [5.065, 3.995, 14.263], [7.872, 1.133, 15.301], [9.754, 6.505, 15.658], [2.831, 2.734, 12.326], [6.845, 5.922, 18.604]]}, "structure_after_r2SCAN": {"cell_angstrom": [10.5, 10.5, 30.0], "elements": "Si O Si Si Si O O O O Si O O Si O O O O O Si O O Si O O Si Si O Si O Si O O O O Si O O Si O Si O O O Si Si O Si Si Si O Si O O O Si O O O O O O O O Si O O O O O Si O O O Hf Hf Hf Hf Hf Hf O Hf O Hf O O O O O Hf Hf O O O O Hf O O O Hf O O O O O Hf O O O O Hf Hf Hf Hf O O O O O O O O Hf O Hf O O O Hf O O O O Hf O O O O Hf O Hf O O Hf O O O O O Pr O O O Pr O O O Pr Pr O Pr O O P P Pr O", "tags": "1111011000111011111000110010011000100100011110010011110001100100001101111212212111112121222112222111121212112122121122111121122111221122222212221111111111111111111111", "positions_angstrom": [[9.095, 8.83, 12.172], [7.011, 8.99, 9.85], [6.6, 4.649, 13.932], [2.114, 6.963, 9.529], [8.864, 7.868, 6.498], [0.876, 6.693, 15.744], [1.215, 5.641, 9.878], [5.533, 2.681, 6.835], [7.373, 4.471, 6.195], [2.384, 2.802, 9.051], [2.679, 9.48, 12.732], [9.423, 4.271, 10.394], [4.825, 6.019, 11.953], [10.433, 10.126, 8.726], [3.822, 9.751, 10.355], [8.478, 0.995, 9.869], [9.254, 8.086, 10.649], [3.465, 1.808, 9.901], [8.055, 7.728, 9.603], [9.747, 3.645, 5.546], [7.304, 3.575, 8.639], [9.928, 2.061, 5.927], [3.602, 5.319, 12.839], [10.561, 9.342, 12.702], [4.35, 5.27, 8.955], [6.373, 3.944, 7.346], [2.127, 7.808, 10.881], [0.784, 9.171, 7.714], [3.167, 4.187, 8.836], [3.846, 4.602, 14.335], [0.957, 4.11, 12.179], [6.188, 0.344, 5.817], [8.029, 0.079, 7.662], [1.421, 7.861, 8.4], [0.52, 4.386, 10.681], [2.064, 2.247, 7.588], [4.922, 0.519, 8.169], [5.044, 0.414, 14.892], [10.311, 8.581, 6.577], [8.949, 4.845, 6.328], [3.718, 6.763, 9.035], [2.669, 3.484, 14.459], [7.767, 3.748, 13.439], [8.434, 4.71, 9.194], [4.563, 0.533, 9.734], [1.906, 10.106, 7.031], [2.13, 1.106, 6.454], [7.368, -0.037, 10.546], [5.07, 1.144, 6.669], [5.334, 5.141, 7.687], [3.319, 8.684, 11.504], [4.522, 7.62, 11.82], [5.929, 0.773, 10.578], [7.708, 6.099, 9.692], [7.746, 10.481, 6.056], [3.649, 1.097, 5.871], [9.071, 6.394, 5.823], [4.914, 5.166, 10.524], [3.95, 1.142, 13.921], [9.815, 1.931, 7.556], [0.899, 1.515, 5.456], [5.058, 9.306, 15.09], [9.45, 4.824, 7.885], [9.256, 0.728, 8.494], [8.181, 7.773, 7.983], [7.981, 8.925, 5.616], [3.832, 5.431, 15.683], [8.079, 10.111, 11.919], [8.751, 1.072, 5.339], [1.299, 10.185, 13.327], [6.167, 5.859, 12.825], [1.134, 2.987, 9.984], [3.743, 5.534, 18.429], [7.321, 8.612, 24.008], [5.427, 5.414, 17.167], [9.071, 6.028, 22.909], [5.568, 0.776, 22.907], [3.903, 4.619, 20.307], [5.569, 6.026, 22.91], [4.179, 8.33, 19.257], [7.338, 6.477, 20.1], [0.241, 8.299, 18.934], [0.337, 9.828, 20.221], [8.26, 1.978, 16.066], [2.068, 9.907, 24.378], [7.516, 8.364, 19.745], [0.324, 4.619, 22.43], [0.926, 5.829, 18.604], [0.32, 8.615, 24.009], [2.069, 6.026, 22.914], [0.316, 9.869, 22.425], [2.173, 5.966, 20.772], [9.092, 0.288, 20.681], [3.818, 9.864, 22.423], [0.32, 3.363, 24.011], [7.321, 1.889, 22.619], [2.067, 2.213, 24.434], [1.936, 0.694, 20.759], [7.224, -0.16, 19.964], [10.533, 3.258, 18.909], [2.058, 8.699, 20.606], [9.071, 7.464, 24.436], [9.141, 5.75, 20.668], [5.569, 9.905, 24.379], [5.295, 1.777, 18.242], [0.321, 7.145, 22.619], [0.57, 0.394, 18.476], [1.293, 1.259, 12.893], [9.068, 9.905, 24.383], [2.207, 7.394, 19.102], [9.071, 0.777, 22.908], [3.82, 8.612, 24.007], [0.48, 4.759, 20.222], [2.069, 7.466, 24.437], [5.954, -0.319, 18.21], [5.571, 7.443, 16.949], [7.322, 9.862, 22.423], [3.819, 7.139, 22.621], [5.525, 5.901, 20.779], [5.824, 3.399, 17.153], [2.14, 3.485, 20.262], [4.517, 9.068, 17.312], [0.319, 1.897, 22.616], [3.711, 9.915, 20.363], [2.73, 2.558, 17.337], [7.32, 7.139, 22.62], [9.066, 4.655, 24.38], [2.401, 1.63, 15.536], [4.734, 3.003, 19.691], [7.224, 1.701, 18.965], [5.57, 2.213, 24.433], [3.816, 4.612, 22.427], [1.802, 1.888, 19.033], [5.498, 0.367, 20.8], [7.317, 4.613, 22.425], [3.819, 1.89, 22.62], [5.568, 4.654, 24.383], [3.818, 3.361, 24.01], [9.071, 2.214, 24.436], [2.067, 0.778, 22.905], [3.516, 0.601, 18.764], [5.57, 7.464, 24.434], [7.32, 3.361, 24.008], [2.069, 4.656, 24.39], [4.396, 0.833, 16.351], [8.32, 7.907, 13.162], [9.794, 4.807, 16.26], [2.52, 8.464, 17.324], [1.698, 4.646, 16.847], [6.669, 5.476, 15.339], [9.045, 7.256, 16.027], [8.321, 9.937, 15.742], [7.023, 7.89, 14.983], [6.58, 0.871, 14.574], [1.471, -0.237, 14.965], [0.709, 2.494, 15.748], [10.734, 8.966, 16.722], [8.335, 3.4, 17.844], [9.027, 1.05, 13.93], [9.911, 3.27, 13.951], [9.774, 5.748, 14.009], [5.196, 3.762, 14.009], [8.101, 0.816, 15.092], [9.952, 6.144, 15.445], [2.932, 2.599, 12.28], [7.107, 5.474, 18.405]]}, "notes_on_the_results": {"known_limit": "Where our DFT code holds a lanthanide's 4f shell in the core, it uses pslibrary's PAW files with an added f projector. That projector was set by agreement with VASP, so a repeat in VASP isn't wholly independent. "}, "run_times": ["melt and quench of 2 cells with the learned potential PET-MAD, 64 runs (166 atoms): 2,110 to 5,185 s each on 4 vCPUs (AMD EPYC, Intel Xeon).", "r²SCAN relaxation in our DFT code, 127 runs (166 atoms): 153 to 1,042 s each on 16 vCPUs (AMD EPYC, Intel Xeon).", "HSE06 single point in our DFT code, 4 runs (166 atoms): 473 to 722 s each on 16 vCPUs (AMD EPYC)."]}